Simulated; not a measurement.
{"formula": "AuGe", "space_group": "Fddd", "property": "plasma frequency and Fermi velocity", "method": {"name": "r²SCAN", "program": "The DFT code and BoltzTraP2 26.3.1", "known_error": "In our tests on 28 metals, its plasma frequencies missed the measured ones by 13% in the median and were mostly too high, most of all in the magnets Fe and FeSn, at 1.7 and 2.6 times the measured."}, "notes": ["BoltzTraP2 interpolated the bands from 4212 irreducible k-points. The sums over the Fermi surface are at 300 K, without spin–orbit coupling. The plasma frequency is Drude's, unscreened. All electrons are taken to have one mean free path λ, which isn't calculated. Correlations that make electrons heavier are left out."], "caution": "The crystal's structure or ground state is in some doubt; see the notes after the results.", "structure": {"origin_choice": 2, "cell": {"a": 6.91, "b": 8.06, "c": 10.905}, "sites": [["Au", "16e", 0.3376, 0.125, 0.125], ["Ge", "16f", 0.125, 0.4106, 0.125]], "relaxed_in": "r²SCAN", "starting_structure": "a calculated one from the Alexandria database"}, "values": {"plasma_frequency_eV": 8.02, "rms_fermi_velocity_1e5_m_per_s": 10.7, "resistivity_times_mean_free_path_1e-16_ohm_m2": 8.75, "lowest_plasma_frequency_eV": 7.34, "highest_plasma_frequency_eV": 8.51, "resistivity_times_mean_free_path_along_best_axis_1e-16_ohm_m2": 7.85, "resistivity_times_mean_free_path_along_worst_axis_1e-16_ohm_m2": 9.78}, "ground_state": {"method": "r²SCAN", "program": "dft", "energy_above_hull_meV_per_atom": 140, "magnetic_order": "none"}, "notes_on_the_results": {"notes": ["The plasma frequency is 8.51 eV along b, 8.16 along c and 7.34 along a, with a root mean square of 8.02. On their own k-mesh, these sums have 0.41 states per eV and atom at the Fermi level.", "The resistivity times λ is 7.85 × 10⁻¹⁶ Ω m² along b, 8.83 along c and 9.78 along a, with a harmonic mean of 8.75.", "The remaining notes are on the crystal's structure and ground state.", "Another structure of this formula, one built by analogy with a form of AuSn, in space group P6_3/mmc, lies 23 meV per atom below the crystal."]}, "run_times": {"this_property": ["r²SCAN single point with band energies (8 atoms, 288 k-points, bands at 106 k-points): 51 s on 4 vCPUs (Intel Xeon).", "r²SCAN single point with band energies, 11 runs (8 atoms, 288 k-points): from 8 s (bands at 320 k-points) to 19 s (bands at 1,404 k-points) on 16 vCPUs, summing to 2.6 min.", "BoltzTraP2, band interpolation and Boltzmann transport, 4 runs (8 atoms, 6 bands): from 13 s (106 irreducible k-points) to 24 s (1,544 irreducible k-points) on 4 vCPUs (AMD EPYC), summing to 71 s.", "BoltzTraP2, band interpolation and Boltzmann transport (8 atoms, 6 bands, 4,212 irreducible k-points): 78 s on 32 vCPUs (AMD EPYC).", "Together these used 91 vCPU-minutes."]}}